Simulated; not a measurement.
{"formula": "La3Ga5TaO14", "space_group": "P321", "property": "plasma frequency and Fermi velocity", "method": {"name": "r²SCAN", "program": "The DFT code and BoltzTraP2 26.3.1", "known_error": "In our tests on 28 metals, its plasma frequencies missed the measured ones by 13% in the median and were mostly too high, most of all in the magnets Fe and FeSn, at 1.7 and 2.6 times the measured."}, "notes": ["BoltzTraP2 interpolated the bands from 1429 irreducible k-points. The sums over the Fermi surface are at 300 K, without spin–orbit coupling. The plasma frequency is Drude's, unscreened. All electrons are taken to have one mean free path λ, which isn't calculated. Correlations that make electrons heavier are left out."], "caution": "Some of these results are doubtful; see the notes after them.", "structure": {"cell": {"a": 8.243, "c": 5.227}, "sites": [["La", "3e", 0.4267, 0, 0], ["Ga", "2d", "1/3", "2/3", 0.4699], ["Ga", "3f", 0.7581, 0, 0.5], ["Ta", "1a", 0, 0, 0], ["O", "2d", "1/3", "2/3", 0.8168], ["O", "6g", 0.0773, 0.2198, 0.7622], ["O", "6g", 0.1453, 0.6875, 0.3058]], "relaxed_in": "r²SCAN", "starting_structure": "a calculated one from the Materials Project"}, "values": {"plasma_frequency_eV": 1.24, "rms_fermi_velocity_1e5_m_per_s": 2.34, "resistivity_times_mean_free_path_1e-16_ohm_m2": 101, "lowest_plasma_frequency_eV": 0.22, "highest_plasma_frequency_eV": 2.13, "resistivity_times_mean_free_path_along_best_axis_1e-16_ohm_m2": 35.3, "resistivity_times_mean_free_path_along_worst_axis_1e-16_ohm_m2": null}, "ground_state": {"method": "r²SCAN", "program": "dft", "energy_above_hull_meV_per_atom": 71, "magnetic_order": "none"}, "notes_on_the_results": {"notes": ["The plasma frequency is 0.22 eV in the ab plane and 2.13 along c, with a root mean square of 1.24. On their own k-mesh, these sums have 0.14 states per eV and atom at the Fermi level.", "The resistivity times λ is 1600 × 10⁻¹⁶ Ω m² in the ab plane and 35.3 along c, with a harmonic mean of 101. A product of over 999 isn't given as a value, since it is only rough, and the k-mesh's noise can make it far too low.", "Its free electrons move almost only along one direction. Such a metal often opens a gap by a Peierls distortion, which needs a larger cell or less symmetry than the relaxation allows.", "The remaining notes are on the crystal's structure and ground state.", "The ground state's Fermi level lies about 0.8 eV above a gap of about 4.3 eV, with 1 electron between them for every 23 atoms.", "Spin–orbit coupling takes the ground state's density of states at the Fermi level from 0.15 to 0.10 per eV per atom."]}, "run_times": {"this_property": ["r²SCAN single point with band energies, 9 runs (23 atoms, 180 k-points): from 16 s (bands at 31 k-points) to 2.9 min (bands at 1,429 k-points) on 16 vCPUs (AMD EPYC), summing to 11 min.", "BoltzTraP2, band interpolation and Boltzmann transport, 5 runs (23 atoms, 4 bands): from 3 s (31 irreducible k-points) to 13 s (1,429 irreducible k-points) on 4 vCPUs (AMD EPYC), summing to 26 s.", "Together these used 3.0 vCPU-hours."]}}